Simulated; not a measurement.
{"material": "Cu(001) on HfO₂(−111) (baddeleyite structure)", "family": "metal films on oxides and halides", "design": {"metal": "Cu(001)", "substrate": "HfO2(-111)"}, "interface": "Cu(001) on HfO₂(−111) (baddeleyite structure)", "metal_structure": "fcc", "model": "A clean film on a clean face, at 0 K. It is strained to a common cell with at least six of its atoms to a layer, and never to a smaller one or a multiple of that, even where the two lattices match, so it usually meets the face at many different sites. The work of adhesion is the work to part them, or twice the metal's surface energy if that is less. The contact angle follows from it by the Young–Dupré equation.", "method": "r²SCAN+rVV10 with PAW at 450 eV, in the DFT code. The learned potential PET-MAD searched for the face's reconstruction and the film's placing, and DFT relaxed the lowest that it found, with the ceramic's lower half held and the film's outer layers rigid. There is no dipole correction. Each material's crystal and surface energy, and an insulator's band edges, were calculated once beforehand, and aren't among this design's timed runs.", "check_against_measurements": {"summary": "The work of adhesion was compared with published wetting, mostly read at second hand (Harding 1970, Ogino 1973, Li 1992, Gladkikh 2015, and others). Nearly all is of liquid drops, whose works were divided by 0.78, the median ratio of the liquids' measured tensions to the calculated surface energies. On 46 pairs, changes were 0.73 J/m² off, against 0.84 for predicting none, but changes of substrate alone were no better than predicting none, and Fe, Co and Ni on silica came out about 1 J/m² too low. So the least change is supported only for a change of metal. A single contact angle, fitted to all pairs, does better, at 0.60. Pairs that reacted in the laboratory were left out, though some are allowed here, such as Ti on MgO. The angle was not scored, and the height and the barrier are unchecked. Three pairs that were found later, on Y₂O₃ and BaTiO₃, were missed by 0.4 to 0.6 J/m², and leave those figures nearly as they are. Only 16 of the listed crystals were compared, so the rest are unchecked, as are films of Sb, Bi and compounds.", "properties": {"work of adhesion": {"bar": "missed, with an error in a change of 0.73 J/m² where at most 0.45 was allowed, and 73% of signs right where 80% were needed", "least_change_taken_as_resolved": "0.8 J/m²"}}, "failed": {"a work of adhesion's change between two substrates": "an error in a change of 0.68 J/m², against a bar of 0.45 and 0.60 for predicting no change"}}, "work_of_adhesion_J_per_m2": 1.09, "work_to_part_J_per_m2": 1.09, "work_to_part_before_sides_relax_J_per_m2": 1.37, "work_to_part_by_PET_MAD_J_per_m2": 0.74, "given_back_as_sides_relax_J_per_m2": {"film": 0.06, "ceramic": 0.23}, "contact_angle_degrees": 117, "metal_surface_energy_J_per_m2": 2.02, "ceramic_surface_energy_mean_of_both_faces_J_per_m2": 1.49, "first_layer_above_highest_ceramic_atom_angstrom": 1.62, "first_layer_to_nearest_ceramic_atom": {"Cu–O": {"least_angstrom": 1.87, "mean_angstrom": 2.52, "film_atoms": 14, "film_atoms_near_the_least": 4, "near_means_within_angstrom": 0.35}, "Cu–Hf": {"least_angstrom": 2.72, "mean_angstrom": 3.15, "film_atoms": 14, "film_atoms_near_the_least": 3, "near_means_within_angstrom": 0.35}}, "in_the_top_angstrom_of_a_cell_of_the_bare_face": "4 O and 1 Hf", "area_angstrom2": 87.3, "film_principal_strains": [0.0268, -0.0421], "angle_as_laid_between_film_shortest_in_plane_bond_and_face_shortest_repeat_degrees": 21.4, "k_mesh": [4, 2, 1], "electron_barrier_with_HSE06_edges_eV": 1.94, "ceramic_HSE06_gap_on_its_mesh_eV": 5.71, "barrier_range_over_the_middle_atoms_eV": 0.84, "barrier_definition": "The bulk's HSE06 conduction edge, lined up on the electrostatic potential at the slab's middle atoms, less the slab's r²SCAN+rVV10 Fermi level. The range is the span of those atoms' line-ups. That span is between single sites of a thin, relaxed slab, and isn't the mean's error. In 173 test designs the innermost atoms alone moved the mean by at most about 0.25 eV.", "bulk_HSE06_and_r2SCAN_edges_seconds_on_16_CPUs": 60, "crystals": ["HfO₂ is indexed in P21/c, with a = 5.092 Å, b = 5.184 Å, c = 5.259 Å, β = 99.3°, as DFT relaxed it."], "structure_relaxed_by_PET_MAD": {"cell_angstrom": [[3.222, 6.513, 0.0], [-10.182, 6.513, 0.0], [0.0, 0.0, 26.89]], "elements": ["O", "O", "O", "O", "O", "O", "Hf", "Hf", "O", "O", "Hf", "Hf", "Hf", "Hf", "O", "O", "Hf", "Hf", "O", "O", "O", "O", "O", "O", "O", "O", "O", "O", "O", "O", "Hf", "Hf", "O", "O", "Hf", "Hf", "Hf", "Hf", "O", "O", "Hf", "Hf", "O", "O", "O", "O", "O", "O", "O", "O", "O", "O", "O", "O", "Hf", "Hf", "O", "O", "Hf", "Hf", "Hf", "Hf", "O", "O", "Hf", "Hf", "O", "O", "O", "O", "O", "O", "Cu", "Cu", "Cu", "Cu", "Cu", "Cu", "Cu", "Cu", "Cu", "Cu", "Cu", "Cu", "Cu", "Cu", "Cu", "Cu", "Cu", "Cu", "Cu", "Cu", "Cu", "Cu", "Cu", "Cu", "Cu", "Cu", "Cu", "Cu", "Cu", "Cu", "Cu", "Cu", "Cu", "Cu", "Cu", "Cu", "Cu", "Cu", "Cu", "Cu", "Cu", "Cu", "Cu", "Cu", "Cu", "Cu", "Cu", "Cu", "Cu", "Cu", "Cu", "Cu", "Cu", "Cu", "Cu", "Cu"], "positions_angstrom": [[-1.777, 8.103, 5.5], [-8.479, 8.103, 5.5], [-2.051, 2.442, 5.941], [-5.531, 8.955, 5.941], [-3.516, 5.781, 6.031], [-6.996, 12.294, 6.031], [-0.054, 1.502, 6.378], [-3.534, 8.015, 6.378], [0.093, 3.618, 6.38], [-3.387, 10.131, 6.38], [-1.897, 4.388, 6.647], [-5.377, 10.902, 6.647], [1.404, 5.097, 6.925], [-5.298, 5.097, 6.925], [-0.534, 5.974, 6.684], [-7.236, 5.974, 6.684], [-0.424, 8.026, 6.936], [-7.126, 8.026, 6.936], [-3.848, 3.661, 7.434], [-7.328, 10.174, 7.434], [1.572, 7.061, 7.64], [-5.13, 7.061, 7.64], [-2.363, 7.959, 7.983], [-9.065, 7.959, 7.983], [-1.662, 4.091, 8.615], [-5.142, 10.605, 8.615], [1.119, 4.788, 8.985], [-5.583, 4.788, 8.985], [-0.148, 8.24, 9.221], [-6.85, 8.24, 9.221], [-3.614, 3.913, 9.527], [-7.094, 10.426, 9.527], [-3.41, 5.942, 9.63], [-6.89, 12.456, 9.63], [1.348, 6.828, 9.787], [-5.354, 6.828, 9.787], [-2.122, 7.497, 9.957], [-8.824, 7.497, 9.957], [-0.578, 1.881, 10.125], [-4.058, 8.398, 10.122], [-0.389, 3.906, 10.226], [-3.872, 10.416, 10.218], [-0.603, 6.091, 10.565], [-7.308, 6.084, 10.537], [-1.881, 9.522, 10.801], [-8.584, 9.532, 10.81], [-2.316, 3.752, 11.138], [-5.809, 10.284, 11.149], [1.581, 6.402, 11.825], [-5.108, 6.429, 11.791], [-2.353, 7.244, 12.164], [-9.041, 7.244, 12.147], [-0.121, 4.174, 12.353], [-3.614, 10.673, 12.338], [-0.376, 6.322, 12.732], [-7.076, 6.337, 12.678], [-0.235, 8.352, 13.007], [-6.93, 8.376, 12.975], [-2.173, 9.24, 12.888], [1.306, 2.727, 12.897], [-2.089, 3.399, 13.104], [-5.568, 9.927, 13.122], [-4.093, 4.238, 13.326], [-7.552, 10.751, 13.436], [2.83, 6.333, 13.397], [-3.887, 6.3, 13.393], [-0.574, 2.004, 13.595], [-4.036, 8.55, 13.705], [-1.918, 5.353, 13.819], [-5.362, 11.909, 13.81], [0.947, 6.217, 14.335], [-5.76, 6.246, 14.203], [-12.718, 19.023, 16.069], [-13.526, 21.356, 15.96], [-9.508, 17.685, 15.933], [-10.33, 19.954, 16.164], [-11.034, 22.245, 15.794], [-15.217, 18.078, 15.836], [-5.71, 13.943, 16.011], [-6.508, 16.195, 16.005], [-7.141, 18.589, 15.939], [-8.048, 20.928, 15.989], [-11.884, 16.718, 15.963], [-4.189, 17.1, 15.842], [-4.806, 19.514, 16.066], [-8.873, 15.339, 16.028], [-13.588, 17.392, 17.7], [-14.318, 19.711, 17.778], [-10.383, 16.03, 17.777], [-11.157, 18.327, 17.805], [-11.956, 20.685, 17.798], [-12.672, 22.988, 17.669], [-6.488, 12.255, 17.759], [-7.267, 14.602, 17.807], [-8.008, 16.959, 17.769], [-8.724, 19.261, 17.792], [-9.556, 21.632, 17.791], [-4.863, 15.549, 17.766], [-5.64, 17.854, 17.781], [-6.427, 20.206, 17.804], [-12.728, 19.036, 19.609], [-13.492, 21.362, 19.609], [-9.589, 17.64, 19.609], [-10.353, 19.966, 19.609], [-11.117, 22.292, 19.609], [-15.104, 18.105, 19.609], [-5.686, 13.918, 19.609], [-6.45, 16.244, 19.609], [-7.214, 18.57, 19.609], [-7.978, 20.896, 19.609], [-11.964, 16.709, 19.609], [-4.074, 17.175, 19.609], [-4.839, 19.501, 19.609], [-8.825, 15.314, 19.609], [-13.534, 17.407, 21.39], [-14.298, 19.733, 21.39], [-10.394, 16.011, 21.39], [-11.159, 18.338, 21.39], [-11.923, 20.664, 21.39], [-12.687, 22.99, 21.39], [-6.491, 12.29, 21.39], [-7.255, 14.616, 21.39], [-8.019, 16.942, 21.39], [-8.784, 19.268, 21.39], [-9.548, 21.594, 21.39], [-4.88, 15.546, 21.39], [-5.644, 17.872, 21.39], [-6.408, 20.198, 21.39]]}, "structure_relaxed_by_DFT": {"cell_angstrom": [[3.222, 6.513, 0.0], [-10.182, 6.513, 0.0], [0.0, 0.0, 26.89]], "elements": ["O", "O", "O", "O", "O", "O", "Hf", "Hf", "O", "O", "Hf", "Hf", "Hf", "Hf", "O", "O", "Hf", "Hf", "O", "O", "O", "O", "O", "O", "O", "O", "O", "O", "O", "O", "Hf", "Hf", "O", "O", "Hf", "Hf", "Hf", "Hf", "O", "O", "Hf", "Hf", "O", "O", "O", "O", "O", "O", "O", "O", "O", "O", "O", "O", "Hf", "Hf", "O", "O", "Hf", "Hf", "Hf", "Hf", "O", "O", "Hf", "Hf", "O", "O", "O", "O", "O", "O", "Cu", "Cu", "Cu", "Cu", "Cu", "Cu", "Cu", "Cu", "Cu", "Cu", "Cu", "Cu", "Cu", "Cu", "Cu", "Cu", "Cu", "Cu", "Cu", "Cu", "Cu", "Cu", "Cu", "Cu", "Cu", "Cu", "Cu", "Cu", "Cu", "Cu", "Cu", "Cu", "Cu", "Cu", "Cu", "Cu", "Cu", "Cu", "Cu", "Cu", "Cu", "Cu", "Cu", "Cu", "Cu", "Cu", "Cu", "Cu", "Cu", "Cu", "Cu", "Cu", "Cu", "Cu", "Cu", "Cu"], "positions_angstrom": [[-1.777, 8.103, 5.5], [-8.479, 8.103, 5.5], [-2.051, 2.442, 5.941], [-5.531, 8.955, 5.941], [-3.516, 5.781, 6.031], [-6.996, 12.294, 6.031], [-0.054, 1.502, 6.378], [-3.534, 8.015, 6.378], [0.093, 3.618, 6.38], [-3.387, 10.131, 6.38], [-1.897, 4.388, 6.647], [-5.377, 10.902, 6.647], [1.404, 5.097, 6.925], [-5.298, 5.097, 6.925], [-0.534, 5.974, 6.684], [-7.236, 5.974, 6.684], [-0.424, 8.026, 6.936], [-7.126, 8.026, 6.936], [-3.848, 3.661, 7.434], [-7.328, 10.174, 7.434], [1.572, 7.061, 7.64], [-5.13, 7.061, 7.64], [-2.363, 7.959, 7.983], [-9.065, 7.959, 7.983], [-1.662, 4.091, 8.615], [-5.142, 10.605, 8.615], [1.119, 4.788, 8.985], [-5.583, 4.788, 8.985], [-0.148, 8.24, 9.221], [-6.85, 8.24, 9.221], [-3.614, 3.913, 9.527], [-7.094, 10.426, 9.527], [-3.41, 5.942, 9.63], [-6.89, 12.456, 9.63], [1.348, 6.828, 9.787], [-5.354, 6.828, 9.787], [-2.122, 7.497, 9.957], [-8.824, 7.497, 9.957], [-0.589, 1.879, 10.11], [-4.07, 8.397, 10.104], [-0.392, 3.9, 10.238], [-3.874, 10.41, 10.23], [-0.615, 6.084, 10.532], [-7.321, 6.078, 10.501], [-1.893, 9.522, 10.773], [-8.596, 9.533, 10.786], [-2.321, 3.76, 11.121], [-5.817, 10.296, 11.136], [1.578, 6.329, 11.776], [-5.119, 6.37, 11.744], [-2.37, 7.236, 12.126], [-9.052, 7.238, 12.114], [-0.128, 4.149, 12.348], [-3.621, 10.652, 12.329], [-0.382, 6.305, 12.71], [-7.086, 6.325, 12.652], [-0.237, 8.338, 12.899], [-6.932, 8.37, 12.87], [-2.186, 9.221, 12.896], [1.295, 2.712, 12.913], [-2.102, 3.375, 13.106], [-5.572, 9.9, 13.124], [-4.112, 4.219, 13.306], [-7.568, 10.724, 13.468], [2.832, 6.318, 13.36], [-3.887, 6.285, 13.36], [-0.615, 1.953, 13.517], [-4.071, 8.505, 13.635], [-1.936, 5.352, 13.762], [-5.38, 11.904, 13.757], [0.926, 6.22, 14.28], [-5.778, 6.259, 14.145], [-12.69, 19.018, 15.995], [-13.517, 21.354, 15.894], [-9.544, 17.675, 15.875], [-10.308, 19.968, 16.078], [-11.062, 22.254, 15.759], [-15.218, 18.067, 15.786], [-5.705, 13.941, 15.927], [-6.495, 16.19, 15.929], [-7.166, 18.576, 15.876], [-8.02, 20.932, 15.928], [-11.911, 16.695, 15.87], [-4.191, 17.087, 15.749], [-4.813, 19.523, 15.992], [-8.857, 15.353, 15.962], [-13.575, 17.397, 17.626], [-14.318, 19.71, 17.692], [-10.385, 16.029, 17.698], [-11.151, 18.328, 17.721], [-11.949, 20.682, 17.72], [-12.683, 22.987, 17.594], [-6.496, 12.262, 17.671], [-7.269, 14.605, 17.735], [-8.0, 16.961, 17.686], [-8.731, 19.268, 17.718], [-9.554, 21.628, 17.713], [-4.869, 15.545, 17.688], [-5.639, 17.856, 17.692], [-6.421, 20.204, 17.718], [-12.729, 19.036, 19.51], [-13.493, 21.363, 19.51], [-9.59, 17.641, 19.51], [-10.354, 19.967, 19.51], [-11.118, 22.293, 19.51], [-15.104, 18.106, 19.51], [-5.686, 13.919, 19.51], [-6.45, 16.245, 19.51], [-7.215, 18.571, 19.51], [-7.979, 20.897, 19.51], [-11.965, 16.71, 19.51], [-4.075, 17.176, 19.51], [-4.84, 19.502, 19.51], [-8.826, 15.315, 19.51], [-13.535, 17.408, 21.291], [-14.299, 19.734, 21.291], [-10.395, 16.012, 21.291], [-11.16, 18.338, 21.291], [-11.924, 20.665, 21.291], [-12.688, 22.991, 21.291], [-6.492, 12.29, 21.291], [-7.256, 14.617, 21.291], [-8.02, 16.943, 21.291], [-8.784, 19.269, 21.291], [-9.548, 21.595, 21.291], [-4.881, 15.547, 21.291], [-5.645, 17.873, 21.291], [-6.409, 20.199, 21.291]]}, "run_times": ["search of a film's placings with PET-MAD (128 atoms): 116 s on 16 vCPUs (AMD EPYC).", "r²SCAN+rVV10 relaxation of a slab, 5 runs (56 to 128 atoms): 52 to 333 s each on 16 vCPUs (AMD EPYC, Intel Xeon).", "r²SCAN+rVV10 levels of a slab (128 atoms): 112 s on 16 vCPUs (AMD EPYC)."]}